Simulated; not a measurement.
{"formula": "Ag5SbS4", "space_group": "Cmc2_1", "property": "refractive index and optical absorption", "method": {"name": "r²SCAN by independent particles, moved to HSE06's gap, without excitons, local fields, phonons or spin–orbit coupling", "program": "dft", "known_error": "In our tests on 54 crystals with direct gaps over 1.2 eV, it missed the refractive index measured below the gap by 3% on average, while Abbe numbers were about a quarter too high, and absorption near the edge was often only half the measured."}, "notes": ["If p, d or f levels of Sb form a band edge, spin–orbit coupling mixes them, which can brighten a weak or forbidden transition, though not one that parity forbids, and can shrink the spread between polarisations.", "The onsets share the error of HSE06's gap. In our tests on 80 compounds of Cu or Ag, HSE06 missed the measured gap by 0.35 eV on average, and was usually too narrow.", "The remaining notes are on the crystal's structure and ground state.", "r²SCAN puts Cu's and Ag's filled d levels too high, so such a compound's gap is typically 0.6 to 1.1 eV too narrow, and can close."], "caution": "Some of these results are doubtful; see the notes after them.", "values": {"refractive_index_at_long_wavelengths": 2.86, "electronic_permittivity": 8.16, "refractive_index_at_589_nm": 3.26, "refractive_index_at_589_nm_by_polarisation": {"along a": 3.27, "along b": 3.26, "along c": 3.27}, "birefringence_at_long_wavelengths": 0.065, "birefringence_at_589_nm": 0.017, "abbe_number": null, "onset_of_direct_absorption_at_1_per_μm_eV": 1.75, "onset_above_band_gap_eV": 0.19, "onset_of_direct_absorption_at_10_per_μm_eV": 2.57, "direct_absorption_at_589_nm_per_μm": 5.4, "efficiency_of_an_ideal_solar_cell_0.5_μm_thick_by_direct_absorption_percent": 25.3}, "structure": {"cell": {"a": 7.79, "b": 12.387, "c": 8.811}, "sites": [["Ag", "4a", 0, 0.1426, 0], ["Ag", "8b", 0.1927, 0.0592, 0.3485], ["Ag", "8b", 0.1845, 0.3776, 0.161], ["Sb", "4a", 0, 0.3267, 0.5645], ["S", "4a", 0, 0.0254, 0.6522], ["S", "4a", 0, 0.4843, 0.9713], ["S", "8b", 0.2318, 0.2659, 0.3974]], "relaxed_in": "r²SCAN", "starting_structure": "a measured one from the Crystallography Open Database"}, "ground_state": {"method": "r²SCAN", "program": "dft", "energy_above_hull_meV_per_atom": 8, "magnetic_order": "none"}, "notes_on_the_results": {"notes": ["Every transition is moved up by 0.54 eV, which makes the least direct gap 1.56 eV, as in HSE06. That is also its band gap.", "The transition across r²SCAN's least direct gap, at Γ, is forbidden or nearly so: its Kane energy 2|p|²/m is under 0.01 eV. The first transition at that point whose mean Kane energy is 1 eV or more lies 0.08 eV higher.", "Some polarisation reaches 1 per μm at 1.65 eV, and at 1.84 eV all of them do, a spread of 0.19 eV. By axis, it is first reached at 1.65 eV along a, 1.84 eV along b and 1.79 eV along c.", "Up to 9 eV, the mean ε₂, smoothed, has a peak of 8.9 at 3.9 eV.", "Light of 589 nm lies above the direct gap, so the index there is the real part of a complex one, which we haven't tested and which can change fast with the wavelength. The mean index rises by 0.1292 from 656 to 486 nm, for an Abbe number of 17.5, which doesn't count, since the crystal absorbs at or near those wavelengths.", "Sunlight (AM1.5G) offers 27.0 mA/cm² above the band gap of 1.56 eV, of which a film 500 nm thick on a mirror, with no reflection at its front, absorbs 21.9. With only the radiative loss of a perfect absorber with that gap, a film's efficiency would be 25.3%."]}, "run_times": {"this_property": ["HSE06 single point with band energies (20 atoms, 45 k-points, bands at 1 k-point): 64 s on 16 vCPUs (AMD EPYC).", "r²SCAN single point with independent-particle optics, 2 runs (20 atoms, 48 k-points): 69 s (1 k-point for the optics, 29 empty bands) and 22 min (81 empty bands) on 4 vCPUs (AMD EPYC).", "Together these used 1.8 vCPU-hours."]}}